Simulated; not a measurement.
{"series": "Dopants on 12.5% of the Al sites of InAlP₂ (1.4×10²¹ cm⁻³)", "what_changes": "the dopant", "about": "These values are gathered from the members' own records, and the series may have further members that aren't given here. A pair of members is compared in the methods that have both. The methods disagree on it if two put it in opposite orders, each by more than any stated margin, and it's otherwise too close to tell if one is within that margin. Signs are counted likewise. A percentage is null where the mean size is within the margin. Agreement between methods doesn't show that they're right.", "quantities": [{"quantity": "free electrons for each dopant, with holes negative", "methods_and_checks": ["Plane-wave PAW calculations in VASP 6.6.1 (our patched build) of ordered supercells with the undoped lattice, on r²SCAN's structures (with rVV10 in a layered host), with no spin–orbit coupling. Our own script unfolds their bands onto the host's."], "members": [{"member": "Be", "note": "In TASK the conduction edge is another state than in the other methods.", "HSE06": -1.0, "r²SCAN": -1.0, "TASK": -1.0, "LAK": -1.0}, {"member": "C", "note": "It lowers its site's symmetry to the point group m. Another site or form lies close, and the other methods might prefer it. In HSE06, r²SCAN, TASK and LAK it has a moment. In HSE06, r²SCAN, TASK and LAK a band edge isn't well defined. In TASK the conduction edge is another state than in the other methods.", "HSE06": 0.0, "r²SCAN": 0.0, "TASK": 0.0, "LAK": 0.0}, {"member": "Mg", "note": "In TASK the conduction edge is another state than in the other methods.", "HSE06": -1.0, "r²SCAN": -1.0, "TASK": -1.0, "LAK": -1.0}, {"member": "Si", "note": "In HSE06 it has a moment. In HSE06, r²SCAN, TASK and LAK its effect on the Fermi level is uncertain. In TASK the conduction edge is another state than in the other methods.", "HSE06": 1.0, "r²SCAN": 1.0, "TASK": 1.0, "LAK": 1.0}, {"member": "Zn", "note": "In TASK the conduction edge is another state than in the other methods.", "HSE06": -1.0, "r²SCAN": -1.0, "TASK": -1.0, "LAK": -1.0}, {"member": "Ge", "note": "In HSE06, r²SCAN, TASK and LAK it has a moment. In HSE06, r²SCAN, TASK and LAK other states lie between the host's edges, so the cell's own gap is narrower. In TASK the conduction edge is another state than in the other methods.", "HSE06": 0.0, "r²SCAN": 0.0, "TASK": 0.0, "LAK": 0.0}, {"member": "Cd", "note": "In TASK the conduction edge is another state than in the other methods. In HSE06, r²SCAN, TASK and LAK it mixes so much with the band that its mass is rough.", "HSE06": -1.0, "r²SCAN": -1.0, "TASK": -1.0, "LAK": -1.0}, {"member": "Sn", "note": "In HSE06, r²SCAN, TASK and LAK it has a moment. In HSE06 and r²SCAN its carriers are neither clearly free nor clearly bound. In HSE06, TASK and LAK other states lie between the host's edges, so the cell's own gap is narrower. In TASK the conduction edge is another state than in the other methods.", "TASK": 0.0, "LAK": 0.0}], "agreement": {"margin": 0.15, "all methods": {"on_each_member's_sign": {"agree": 5, "disagree": 0, "too_close_to_tell": 3}, "on_each_pair's_order": {"agree": 19, "disagree": 0, "too_close_to_tell": 9}}, "LAK against TASK": {"on_each_member's_sign": {"agree": 5, "disagree": 0, "too_close_to_tell": 3}, "on_each_pair's_order": {"agree": 19, "disagree": 0, "too_close_to_tell": 9}, "mean_difference": 0.0, "mean_absolute_difference_as_percent_of_the_mean_size": 0.0, "mean_absolute_difference_in_changes_between_members_as_percent_of_their_mean_size": 0.0}, "HSE06 against TASK": {"on_each_member's_sign": {"agree": 5, "disagree": 0, "too_close_to_tell": 2}, "on_each_pair's_order": {"agree": 14, "disagree": 0, "too_close_to_tell": 7}, "mean_difference": 0.0, "mean_absolute_difference_as_percent_of_the_mean_size": 0.0, "mean_absolute_difference_in_changes_between_members_as_percent_of_their_mean_size": 0.0}, "r²SCAN against TASK": {"on_each_member's_sign": {"agree": 5, "disagree": 0, "too_close_to_tell": 2}, "on_each_pair's_order": {"agree": 14, "disagree": 0, "too_close_to_tell": 7}, "mean_difference": 0.0, "mean_absolute_difference_as_percent_of_the_mean_size": 0.0, "mean_absolute_difference_in_changes_between_members_as_percent_of_their_mean_size": 0.0}}}, {"quantity": "the gap between the cell's own filled and empty bands, at the undoped lattice, in eV", "methods_and_checks": ["Plane-wave PAW calculations in VASP 6.6.1 (our patched build) of ordered supercells with the undoped lattice, on r²SCAN's structures (with rVV10 in a layered host), with no spin–orbit coupling. Our own script unfolds their bands onto the host's. It's over the k-points that were run, and counts the dopant's own bands. It's negative where they overlap, and isn't given where the carriers are clearly free or a band is partly filled. "], "members": [{"member": "Be", "note": "In TASK the conduction edge is another state than in the other methods."}, {"member": "C", "note": "It lowers its site's symmetry to the point group m. Another site or form lies close, and the other methods might prefer it. In HSE06, r²SCAN, TASK and LAK it has a moment. In HSE06, r²SCAN, TASK and LAK a band edge isn't well defined. In TASK the conduction edge is another state than in the other methods.", "HSE06": 1.072, "r²SCAN": 0.714, "TASK": 0.835, "LAK": 0.858}, {"member": "Mg", "note": "In TASK the conduction edge is another state than in the other methods."}, {"member": "Si", "note": "In HSE06 it has a moment. In HSE06, r²SCAN, TASK and LAK its effect on the Fermi level is uncertain. In TASK the conduction edge is another state than in the other methods."}, {"member": "Zn", "note": "In TASK the conduction edge is another state than in the other methods."}, {"member": "Ge", "note": "In HSE06, r²SCAN, TASK and LAK it has a moment. In HSE06, r²SCAN, TASK and LAK other states lie between the host's edges, so the cell's own gap is narrower. In TASK the conduction edge is another state than in the other methods.", "HSE06": 0.132, "r²SCAN": -0.147, "TASK": 0.07, "LAK": 0.044}, {"member": "Cd", "note": "In TASK the conduction edge is another state than in the other methods. In HSE06, r²SCAN, TASK and LAK it mixes so much with the band that its mass is rough."}, {"member": "Sn", "note": "In HSE06, r²SCAN, TASK and LAK it has a moment. In HSE06 and r²SCAN its carriers are neither clearly free nor clearly bound. In HSE06, TASK and LAK other states lie between the host's edges, so the cell's own gap is narrower. In TASK the conduction edge is another state than in the other methods.", "HSE06": 0.123, "TASK": 0.074, "LAK": 0.117}], "agreement": {"margin": 0.01, "all methods": {"on_each_member's_sign": {"agree": 2, "disagree": 1}, "on_each_pair's_order": {"agree": 2, "disagree": 0, "too_close_to_tell": 1}}, "TASK against HSE06": {"on_each_member's_sign": {"agree": 3, "disagree": 0}, "on_each_pair's_order": {"agree": 2, "disagree": 0, "too_close_to_tell": 1}, "mean_difference": -0.116, "mean_absolute_difference_as_percent_of_the_mean_size": 26.2, "mean_absolute_difference_in_changes_between_members_as_percent_of_their_mean_size": 19.8}, "LAK against HSE06": {"on_each_member's_sign": {"agree": 3, "disagree": 0}, "on_each_pair's_order": {"agree": 2, "disagree": 0, "too_close_to_tell": 1}, "mean_difference": -0.103, "mean_absolute_difference_as_percent_of_the_mean_size": 23.2, "mean_absolute_difference_in_changes_between_members_as_percent_of_their_mean_size": 21.9}, "r²SCAN against HSE06": {"on_each_member's_sign": {"agree": 1, "disagree": 1}, "on_each_pair's_order": {"agree": 1, "disagree": 0}, "mean_difference": -0.319, "mean_absolute_difference_as_percent_of_the_mean_size": 52.9, "mean_absolute_difference_in_changes_between_members_as_percent_of_their_mean_size": 8.4}}}, {"quantity": "the change in the gap between the host's band edges, at the undoped lattice, in eV", "methods_and_checks": ["Plane-wave PAW calculations in VASP 6.6.1 (our patched build) of ordered supercells with the undoped lattice, on r²SCAN's structures (with rVV10 in a layered host), with no spin–orbit coupling. Our own script unfolds their bands onto the host's. None of these functionals has the carriers' dynamical screening, which narrows a real doped crystal's gap, and only the hybrid has part of their exchange. The gap's narrowing by carriers missed our check: for Si in β-Ga₂O₃ and Zn in GaAs, HSE06 gave only about 12% of that inferred from measurements, and the meta-GGAs about 5%. For 11 isovalent dopants in tetrahedral hosts and In₂O₃, HSE06's change of gap, with the lattice free, always had the measured sign, and a median error of 0.02 eV, or 18% (15 to 34% in the meta-GGAs). It missed our check on the differences between one host's dopants. The array's shape matters. For 147 dopants in two shapes of cell, scaled to one concentration, r²SCAN's change of gap differed by a median of 0.012 eV (28% of it), and for one in ten by over 0.04 eV, or more than its own size. The edges are the host's own, at Γ and at M, and each is the mean of any states that the dopant splits, at one k-point of the cell. Its own states, a split-off one or another valley may lie further into the gap."], "members": [{"member": "Be", "note": "In TASK the conduction edge is another state than in the other methods.", "HSE06": -0.055, "r²SCAN": -0.007, "TASK": -0.079, "LAK": -0.012}, {"member": "C", "note": "It lowers its site's symmetry to the point group m. Another site or form lies close, and the other methods might prefer it. In HSE06, r²SCAN, TASK and LAK it has a moment. In HSE06, r²SCAN, TASK and LAK a band edge isn't well defined. In TASK the conduction edge is another state than in the other methods."}, {"member": "Mg", "note": "In TASK the conduction edge is another state than in the other methods.", "HSE06": -0.013, "r²SCAN": 0.018, "TASK": 0.032, "LAK": 0.016}, {"member": "Si", "note": "In HSE06 it has a moment. In HSE06, r²SCAN, TASK and LAK its effect on the Fermi level is uncertain. In TASK the conduction edge is another state than in the other methods.", "HSE06": -0.064, "r²SCAN": -0.039, "TASK": -0.045, "LAK": -0.038}, {"member": "Zn", "note": "In TASK the conduction edge is another state than in the other methods.", "HSE06": -0.03, "r²SCAN": -0.007, "TASK": -0.023, "LAK": -0.014}, {"member": "Ge", "note": "In HSE06, r²SCAN, TASK and LAK it has a moment. In HSE06, r²SCAN, TASK and LAK other states lie between the host's edges, so the cell's own gap is narrower. In TASK the conduction edge is another state than in the other methods.", "HSE06": -0.009, "r²SCAN": -0.009, "TASK": 0.061, "LAK": -0.016}, {"member": "Cd", "note": "In TASK the conduction edge is another state than in the other methods. In HSE06, r²SCAN, TASK and LAK it mixes so much with the band that its mass is rough.", "HSE06": -0.014, "r²SCAN": -0.009, "TASK": 0.027, "LAK": -0.021}, {"member": "Sn", "note": "In HSE06, r²SCAN, TASK and LAK it has a moment. In HSE06 and r²SCAN its carriers are neither clearly free nor clearly bound. In HSE06, TASK and LAK other states lie between the host's edges, so the cell's own gap is narrower. In TASK the conduction edge is another state than in the other methods.", "HSE06": -0.023, "r²SCAN": -0.018, "TASK": 0.109, "LAK": -0.025}], "agreement": {"margin": 0.01, "all methods": {"on_each_member's_sign": {"agree": 1, "disagree": 4, "too_close_to_tell": 2}, "on_each_pair's_order": {"agree": 7, "disagree": 6, "too_close_to_tell": 8}}, "r²SCAN against HSE06": {"on_each_member's_sign": {"agree": 2, "disagree": 1, "too_close_to_tell": 4}, "on_each_pair's_order": {"agree": 7, "disagree": 1, "too_close_to_tell": 13}, "mean_difference": 0.0196, "mean_absolute_difference_as_percent_of_the_mean_size": 65.9, "mean_absolute_difference_in_changes_between_members_as_percent_of_their_mean_size": 81.5}, "TASK against HSE06": {"on_each_member's_sign": {"agree": 3, "disagree": 3, "too_close_to_tell": 1}, "on_each_pair's_order": {"agree": 13, "disagree": 1, "too_close_to_tell": 7}, "mean_difference": 0.0414, "mean_absolute_difference_as_percent_of_the_mean_size": 162.5, "mean_absolute_difference_in_changes_between_members_as_percent_of_their_mean_size": 234.0}, "LAK against HSE06": {"on_each_member's_sign": {"agree": 5, "disagree": 1, "too_close_to_tell": 1}, "on_each_pair's_order": {"agree": 7, "disagree": 1, "too_close_to_tell": 13}, "mean_difference": 0.014, "mean_absolute_difference_as_percent_of_the_mean_size": 62.5, "mean_absolute_difference_in_changes_between_members_as_percent_of_their_mean_size": 94.3}}}, {"quantity": "the change in the gap once the lattice is free, in eV", "methods_and_checks": ["Plane-wave PAW calculations in VASP 6.6.1 (our patched build) of ordered supercells with the undoped lattice, on r²SCAN's structures (with rVV10 in a layered host), with no spin–orbit coupling. Our own script unfolds their bands onto the host's. None of these functionals has the carriers' dynamical screening, which narrows a real doped crystal's gap, and only the hybrid has part of their exchange. The gap's narrowing by carriers missed our check: for Si in β-Ga₂O₃ and Zn in GaAs, HSE06 gave only about 12% of that inferred from measurements, and the meta-GGAs about 5%. For 11 isovalent dopants in tetrahedral hosts and In₂O₃, HSE06's change of gap, with the lattice free, always had the measured sign, and a median error of 0.02 eV, or 18% (15 to 34% in the meta-GGAs). It missed our check on the differences between one host's dopants. The array's shape matters. For 147 dopants in two shapes of cell, scaled to one concentration, r²SCAN's change of gap differed by a median of 0.012 eV (28% of it), and for one in ten by over 0.04 eV, or more than its own size. The edges are the host's own, at Γ and at M, and each is the mean of any states that the dopant splits, at one k-point of the cell. Its own states, a split-off one or another valley may lie further into the gap. To that is added the undoped host's change of gap, in r²SCAN, under the strain that would free the doped cell."], "members": [{"member": "Be", "note": "In TASK the conduction edge is another state than in the other methods.", "HSE06": -0.098, "r²SCAN": -0.049, "LAK": -0.054}, {"member": "C", "note": "It lowers its site's symmetry to the point group m. Another site or form lies close, and the other methods might prefer it. In HSE06, r²SCAN, TASK and LAK it has a moment. In HSE06, r²SCAN, TASK and LAK a band edge isn't well defined. In TASK the conduction edge is another state than in the other methods."}, {"member": "Mg", "note": "In TASK the conduction edge is another state than in the other methods.", "HSE06": 0.012, "r²SCAN": 0.043, "LAK": 0.041}, {"member": "Si", "note": "In HSE06 it has a moment. In HSE06, r²SCAN, TASK and LAK its effect on the Fermi level is uncertain. In TASK the conduction edge is another state than in the other methods.", "HSE06": -0.098, "r²SCAN": -0.073, "LAK": -0.073}, {"member": "Zn", "note": "In TASK the conduction edge is another state than in the other methods.", "HSE06": -0.036, "r²SCAN": -0.012, "LAK": -0.02}, {"member": "Ge", "note": "In HSE06, r²SCAN, TASK and LAK it has a moment. In HSE06, r²SCAN, TASK and LAK other states lie between the host's edges, so the cell's own gap is narrower. In TASK the conduction edge is another state than in the other methods.", "HSE06": 0.015, "r²SCAN": 0.015, "LAK": 0.009}, {"member": "Cd", "note": "In TASK the conduction edge is another state than in the other methods. In HSE06, r²SCAN, TASK and LAK it mixes so much with the band that its mass is rough.", "HSE06": 0.019, "r²SCAN": 0.024, "LAK": 0.012}, {"member": "Sn", "note": "In HSE06, r²SCAN, TASK and LAK it has a moment. In HSE06 and r²SCAN its carriers are neither clearly free nor clearly bound. In HSE06, TASK and LAK other states lie between the host's edges, so the cell's own gap is narrower. In TASK the conduction edge is another state than in the other methods.", "HSE06": 0.029, "r²SCAN": 0.034, "LAK": 0.026}], "agreement": {"margin": 0.01, "all methods": {"on_each_member's_sign": {"agree": 6, "disagree": 0, "too_close_to_tell": 1}, "on_each_pair's_order": {"agree": 15, "disagree": 1, "too_close_to_tell": 5}}, "r²SCAN against HSE06": {"on_each_member's_sign": {"agree": 7, "disagree": 0}, "on_each_pair's_order": {"agree": 15, "disagree": 0, "too_close_to_tell": 6}, "mean_difference": 0.0199, "mean_absolute_difference_as_percent_of_the_mean_size": 45.3, "mean_absolute_difference_in_changes_between_members_as_percent_of_their_mean_size": 32.9}, "LAK against HSE06": {"on_each_member's_sign": {"agree": 6, "disagree": 0, "too_close_to_tell": 1}, "on_each_pair's_order": {"agree": 15, "disagree": 1, "too_close_to_tell": 5}, "mean_difference": 0.014, "mean_absolute_difference_as_percent_of_the_mean_size": 42.3, "mean_absolute_difference_in_changes_between_members_as_percent_of_their_mean_size": 37.7}}}, {"quantity": "the Fermi level's depth into the valence band, in eV", "methods_and_checks": ["Plane-wave PAW calculations in VASP 6.6.1 (our patched build) of ordered supercells with the undoped lattice, on r²SCAN's structures (with rVV10 in a layered host), with no spin–orbit coupling. Our own script unfolds their bands onto the host's. The rise of the absorption edge, or of the Fermi level over the valence edge, missed our check: for 10 donors in oxides and GaN, HSE06's was always above the measured one, by a median of 0.24 eV, or 82%, and the meta-GGAs' by 0.23 to 0.29 eV. It had the right order in 39 of the 41 pairs of one lab's samples that differ by over 0.05 eV. Between two shapes of cell, for 120 donors and acceptors in r²SCAN, the dopant's effect on the Fermi level differed by a median of 0.006 eV (2% of its depth), and for one in ten by over 0.04 eV (9%). Its effect on the mass differed by under 4% of the mass for nine in ten."], "members": [{"member": "Be", "note": "In TASK the conduction edge is another state than in the other methods.", "HSE06": 0.316, "r²SCAN": 0.294, "TASK": 0.301, "LAK": 0.276}, {"member": "Mg", "note": "In TASK the conduction edge is another state than in the other methods.", "HSE06": 0.271, "r²SCAN": 0.255, "TASK": 0.263, "LAK": 0.24}, {"member": "Zn", "note": "In TASK the conduction edge is another state than in the other methods.", "HSE06": 0.271, "r²SCAN": 0.258, "TASK": 0.261, "LAK": 0.238}, {"member": "Cd", "note": "In TASK the conduction edge is another state than in the other methods. In HSE06, r²SCAN, TASK and LAK it mixes so much with the band that its mass is rough.", "HSE06": 0.214, "r²SCAN": 0.218, "TASK": 0.221, "LAK": 0.199}], "agreement": {"margin": 0.03, "all methods": {"on_each_member's_sign": {"agree": 4, "disagree": 0}, "on_each_pair's_order": {"agree": 5, "disagree": 0, "too_close_to_tell": 1}}, "r²SCAN against HSE06": {"on_each_member's_sign": {"agree": 4, "disagree": 0}, "on_each_pair's_order": {"agree": 5, "disagree": 0, "too_close_to_tell": 1}, "mean_difference": -0.0118, "mean_absolute_difference_as_percent_of_the_mean_size": 5.1, "mean_absolute_difference_in_changes_between_members_as_percent_of_their_mean_size": 26.5}, "TASK against HSE06": {"on_each_member's_sign": {"agree": 4, "disagree": 0}, "on_each_pair's_order": {"agree": 5, "disagree": 0, "too_close_to_tell": 1}, "mean_difference": -0.0065, "mean_absolute_difference_as_percent_of_the_mean_size": 3.7, "mean_absolute_difference_in_changes_between_members_as_percent_of_their_mean_size": 22.2}, "LAK against HSE06": {"on_each_member's_sign": {"agree": 4, "disagree": 0}, "on_each_pair's_order": {"agree": 5, "disagree": 0, "too_close_to_tell": 1}, "mean_difference": -0.0298, "mean_absolute_difference_as_percent_of_the_mean_size": 11.1, "mean_absolute_difference_in_changes_between_members_as_percent_of_their_mean_size": 25.2}}}, {"quantity": "the holes' optical mass, in free electron masses", "methods_and_checks": ["Plane-wave PAW calculations in VASP 6.6.1 (our patched build) of ordered supercells with the undoped lattice, on r²SCAN's structures (with rVV10 in a layered host), with no spin–orbit coupling. Our own script unfolds their bands onto the host's. The masses missed our check against measured plasma energies: for 10 pairs of host and dopant, HSE06's median error was 32%, and the meta-GGAs' 19 to 34%. In HSE06, Mo in In₂O₃ got no mass, and counts as a miss. P in Ge was within 1%, Sn in In₂O₃ about 10% too light, C in GaAs 45% too heavy, and Nb in SrTiO₃ 65% too light. Two labs' masses for Al in ZnO themselves differ by a factor of 1.8. Between two shapes of cell, for 120 donors and acceptors in r²SCAN, the dopant's effect on the Fermi level differed by a median of 0.006 eV (2% of its depth), and for one in ten by over 0.04 eV (9%). Its effect on the mass differed by under 4% of the mass for nine in ten."], "members": [{"member": "Be", "note": "In TASK the conduction edge is another state than in the other methods.", "HSE06": 0.648, "r²SCAN": 0.685, "TASK": 0.665, "LAK": 0.722}, {"member": "Mg", "note": "In TASK the conduction edge is another state than in the other methods.", "HSE06": 0.681, "r²SCAN": 0.721, "TASK": 0.707, "LAK": 0.763}, {"member": "Zn", "note": "In TASK the conduction edge is another state than in the other methods.", "HSE06": 0.638, "r²SCAN": 0.669, "TASK": 0.653, "LAK": 0.71}, {"member": "Cd", "note": "In TASK the conduction edge is another state than in the other methods. In HSE06, r²SCAN, TASK and LAK it mixes so much with the band that its mass is rough.", "HSE06": 0.633, "r²SCAN": 0.669, "TASK": 0.655, "LAK": 0.71}], "agreement": {"margin": 0.05, "all methods": {"on_each_member's_sign": {"agree": 4, "disagree": 0}, "on_each_pair's_order": {"agree": 0, "disagree": 0, "too_close_to_tell": 6}}, "r²SCAN against HSE06": {"on_each_member's_sign": {"agree": 4, "disagree": 0}, "on_each_pair's_order": {"agree": 0, "disagree": 0, "too_close_to_tell": 6}, "mean_difference": 0.036, "mean_absolute_difference_as_percent_of_the_mean_size": 5.5, "mean_absolute_difference_in_changes_between_members_as_percent_of_their_mean_size": null}, "TASK against HSE06": {"on_each_member's_sign": {"agree": 4, "disagree": 0}, "on_each_pair's_order": {"agree": 0, "disagree": 0, "too_close_to_tell": 6}, "mean_difference": 0.02, "mean_absolute_difference_as_percent_of_the_mean_size": 3.1, "mean_absolute_difference_in_changes_between_members_as_percent_of_their_mean_size": null}, "LAK against HSE06": {"on_each_member's_sign": {"agree": 4, "disagree": 0}, "on_each_pair's_order": {"agree": 0, "disagree": 0, "too_close_to_tell": 6}, "mean_difference": 0.0762, "mean_absolute_difference_as_percent_of_the_mean_size": 11.7, "mean_absolute_difference_in_changes_between_members_as_percent_of_their_mean_size": null}}}, {"quantity": "the holes' optical mass over that of the undoped host's rigid bands with as many, less one, in %", "methods_and_checks": ["Plane-wave PAW calculations in VASP 6.6.1 (our patched build) of ordered supercells with the undoped lattice, on r²SCAN's structures (with rVV10 in a layered host), with no spin–orbit coupling. Our own script unfolds their bands onto the host's. Between two shapes of cell, for 120 donors and acceptors in r²SCAN, the dopant's effect on the Fermi level differed by a median of 0.006 eV (2% of its depth), and for one in ten by over 0.04 eV (9%). Its effect on the mass differed by under 4% of the mass for nine in ten."], "members": [{"member": "Be", "note": "In TASK the conduction edge is another state than in the other methods.", "HSE06": -2.0, "r²SCAN": -1.0, "TASK": -1.0, "LAK": -1.0}, {"member": "Mg", "note": "In TASK the conduction edge is another state than in the other methods.", "HSE06": 3.0, "r²SCAN": 5.0, "TASK": 5.0, "LAK": 5.0}, {"member": "Zn", "note": "In TASK the conduction edge is another state than in the other methods.", "HSE06": -4.0, "r²SCAN": -3.0, "TASK": -3.0, "LAK": -2.0}, {"member": "Cd", "note": "In TASK the conduction edge is another state than in the other methods. In HSE06, r²SCAN, TASK and LAK it mixes so much with the band that its mass is rough.", "HSE06": -4.0, "r²SCAN": -3.0, "TASK": -2.0, "LAK": -2.0}], "agreement": {"margin": 8.0, "all methods": {"on_each_member's_sign": {"agree": 0, "disagree": 0, "too_close_to_tell": 4}, "on_each_pair's_order": {"agree": 0, "disagree": 0, "too_close_to_tell": 6}}, "r²SCAN against HSE06": {"on_each_member's_sign": {"agree": 0, "disagree": 0, "too_close_to_tell": 4}, "on_each_pair's_order": {"agree": 0, "disagree": 0, "too_close_to_tell": 6}, "mean_difference": 1.25, "mean_absolute_difference_as_percent_of_the_mean_size": null, "mean_absolute_difference_in_changes_between_members_as_percent_of_their_mean_size": null}, "TASK against HSE06": {"on_each_member's_sign": {"agree": 0, "disagree": 0, "too_close_to_tell": 4}, "on_each_pair's_order": {"agree": 0, "disagree": 0, "too_close_to_tell": 6}, "mean_difference": 1.5, "mean_absolute_difference_as_percent_of_the_mean_size": null, "mean_absolute_difference_in_changes_between_members_as_percent_of_their_mean_size": null}, "LAK against HSE06": {"on_each_member's_sign": {"agree": 0, "disagree": 0, "too_close_to_tell": 4}, "on_each_pair's_order": {"agree": 0, "disagree": 0, "too_close_to_tell": 6}, "mean_difference": 1.75, "mean_absolute_difference_as_percent_of_the_mean_size": null, "mean_absolute_difference_in_changes_between_members_as_percent_of_their_mean_size": null}}}, {"quantity": "the lattice's mean linear strain over the dopants' density, in Å³", "methods_and_checks": [{"for": ["Be", "C", "Mg", "Zn", "Ge", "Cd", "Sn"], "about": "r²SCAN in VASP 6.6.1 (our patched build): the stress of an ordered supercell, relaxed at the undoped lattice, over the host's stiffness. Against measured lattices, for 17 dopants in Si, Ge, diamond, GaAs, GaSb and two oxides, the median error in the strain over the dopants' density was 0.25 Å³, or 9%, with every sign right, which passed our check. In those oxides, Nb's in SrTiO₃ was 1% too large, and Sn's in In₂O₃ 37% too small. It has no layered host."}, {"for": ["Si"], "about": "r²SCAN in VASP 6.6.1 (our patched build): the stress of an ordered supercell, relaxed at the undoped lattice, over the host's stiffness. Against measured lattices, for 17 dopants in Si, Ge, diamond, GaAs, GaSb and two oxides, the median error in the strain over the dopants' density was 0.25 Å³, or 9%, with every sign right, which passed our check. In those oxides, Nb's in SrTiO₃ was 1% too large, and Sn's in In₂O₃ 37% too small. It has no layered host. "}], "members": [{"member": "Be", "note": "In TASK the conduction edge is another state than in the other methods.", "r²SCAN": -3.65}, {"member": "C", "note": "It lowers its site's symmetry to the point group m. Another site or form lies close, and the other methods might prefer it. In HSE06, r²SCAN, TASK and LAK it has a moment. In HSE06, r²SCAN, TASK and LAK a band edge isn't well defined. In TASK the conduction edge is another state than in the other methods.", "r²SCAN": -5.71}, {"member": "Mg", "note": "In TASK the conduction edge is another state than in the other methods.", "r²SCAN": 2.69}, {"member": "Si", "note": "In HSE06 it has a moment. In HSE06, r²SCAN, TASK and LAK its effect on the Fermi level is uncertain. In TASK the conduction edge is another state than in the other methods.", "r²SCAN": -1.6}, {"member": "Zn", "note": "In TASK the conduction edge is another state than in the other methods.", "r²SCAN": -0.21}, {"member": "Ge", "note": "In HSE06, r²SCAN, TASK and LAK it has a moment. In HSE06, r²SCAN, TASK and LAK other states lie between the host's edges, so the cell's own gap is narrower. In TASK the conduction edge is another state than in the other methods.", "r²SCAN": 1.88}, {"member": "Cd", "note": "In TASK the conduction edge is another state than in the other methods. In HSE06, r²SCAN, TASK and LAK it mixes so much with the band that its mass is rough.", "r²SCAN": 3.26}, {"member": "Sn", "note": "In HSE06, r²SCAN, TASK and LAK it has a moment. In HSE06 and r²SCAN its carriers are neither clearly free nor clearly bound. In HSE06, TASK and LAK other states lie between the host's edges, so the cell's own gap is narrower. In TASK the conduction edge is another state than in the other methods.", "r²SCAN": 5.25}]}, {"quantity": "the scattering potential for holes, in eV Å³", "methods_and_checks": ["Plane-wave PAW calculations in VASP 6.6.1 (our patched build) of ordered supercells with the undoped lattice, on r²SCAN's structures (with rVV10 in a layered host), with no spin–orbit coupling. Our own script unfolds their bands onto the host's. The array folds host states near the valence edge onto each other, and the dopant's self-consistent potential mixes them. The scattering potential is the root-mean-square matrix element between those that first become nearly level, about 0.21 eV from the edge and 0.78 Å⁻¹ apart, times the cell's volume. Where a second band is nearly level at the same wavevector, the mean includes the element with it too, which may be zero by symmetry. In the Born approximation the rate of scattering between them goes as its square. It isn't a mobility, and says nothing of scattering between other states. It's left out where the dopant mixes them strongly with further levels. It hasn't been checked against measurements."], "members": [{"member": "Be", "note": "In TASK the conduction edge is another state than in the other methods.", "HSE06": 36.0, "r²SCAN": 31.0, "TASK": 36.0, "LAK": 32.0}, {"member": "Mg", "note": "In TASK the conduction edge is another state than in the other methods.", "HSE06": 42.0, "r²SCAN": 38.0, "TASK": 40.0, "LAK": 37.0}, {"member": "Zn", "note": "In TASK the conduction edge is another state than in the other methods.", "HSE06": 58.0, "r²SCAN": 55.0, "TASK": 60.0, "LAK": 57.0}, {"member": "Cd", "note": "In TASK the conduction edge is another state than in the other methods. In HSE06, r²SCAN, TASK and LAK it mixes so much with the band that its mass is rough.", "HSE06": 66.0, "r²SCAN": 67.0, "TASK": 73.0, "LAK": 70.0}], "agreement": {"margin": 10.0, "all methods": {"on_each_member's_sign": {"agree": 4, "disagree": 0}, "on_each_pair's_order": {"agree": 4, "disagree": 0, "too_close_to_tell": 2}}, "r²SCAN against HSE06": {"on_each_member's_sign": {"agree": 4, "disagree": 0}, "on_each_pair's_order": {"agree": 4, "disagree": 0, "too_close_to_tell": 2}, "mean_difference": -2.75, "mean_absolute_difference_as_percent_of_the_mean_size": 6.4, "mean_absolute_difference_in_changes_between_members_as_percent_of_their_mean_size": 17.9}, "TASK against HSE06": {"on_each_member's_sign": {"agree": 4, "disagree": 0}, "on_each_pair's_order": {"agree": 4, "disagree": 0, "too_close_to_tell": 2}, "mean_difference": 1.75, "mean_absolute_difference_as_percent_of_the_mean_size": 5.4, "mean_absolute_difference_in_changes_between_members_as_percent_of_their_mean_size": 27.4}, "LAK against HSE06": {"on_each_member's_sign": {"agree": 4, "disagree": 0}, "on_each_pair's_order": {"agree": 4, "disagree": 0, "too_close_to_tell": 2}, "mean_difference": -1.5, "mean_absolute_difference_as_percent_of_the_mean_size": 6.9, "mean_absolute_difference_in_changes_between_members_as_percent_of_their_mean_size": 28.3}}}]}